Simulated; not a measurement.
{"formula": "AgRhO2", "space_group": "R-3m", "property": "point defect", "of": {"defect": "interstitial Ag"}, "method": {"name": "HSE06 supercell at one k-point, with the atoms held where r²SCAN left them after a search in PBEsol, and corrected for its size", "program": "VASP 6.6.1, with our DFT code for the band gap and the permittivities, and pydefect 0.10.1 for the correction", "known_error": "This sort of defect wasn't checked systematically, but donors' levels deeper than 0.1 eV were 0.3 eV from measured ones on average, and anion vacancies' 0.5 eV."}, "notes": ["Charges from +3 to −1 were calculated, in a supercell of 72 atoms whose images lie 9.9 Å apart. There, at one mean-value k-point, away from Γ, VASP relaxed twelve defect structures with PBEsol, and then, with r²SCAN, the best at each charge that the defect held. A relaxation stops, often at its first step in the second functional, once it is predicted to gain under 4 meV more in the first or 8 meV in the second, and that gain is counted. One that runs out of steps may have up to 50 meV left. The size correction (after Kumagai and Oba) uses a static permittivity of 11.8 to 12.4 by axis.", "Where Ag has a partly filled d or f shell, its levels are less sure, since its structures and spins come from semilocal functionals, and a hybrid too can misplace such a shell. This method has missed carriers that trap themselves on low-spin Co in its oxides, so it may miss one on Rh here, and a level near a band edge may in truth be deeper.", "Each charge's spin was chosen at a k-point that splits degenerate levels, and in PBEsol unless another came close there, so a higher one may be the true one. Only its likeliest places were calculated, so a lower one may have been missed. Only the nearest neighbours are listed, so longer bonds may be left out.", "The remaining notes are on the crystal's structure and ground state.", "r²SCAN puts Cu's and Ag's filled d levels too high, so such a compound's gap is typically 0.8 to 1.5 eV too narrow, and can close."], "caution": "Some of these results are doubtful; see the notes after them.", "structure": {"cell": {"a": 3.075, "c": 18.684}, "sites": [["Ag", "3a", 0, 0, 0], ["Rh", "3b", 0, 0, 0.5], ["O", "6c", 0, 0, 0.1126]], "relaxed_in": "r²SCAN", "starting_structure": "a calculated one from the Materials Project"}, "values": {"host_band_gap_eV": 2.11, "stable_charges": [1, 0], "transition_levels": [{"charges": "+1/0", "above_valence_band_eV": null, "below_conduction_band_eV": null}]}, "ground_state": {"method": "r²SCAN", "program": "our DFT code", "energy_above_hull_meV_per_atom": 0, "magnetic_order": "none"}, "notes_on_the_results": {"notes": ["VASP then ran HSE06 on three of the defect's structures and on the perfect cell, with the atoms held. Those are the states that were stable in r²SCAN or might become so, with any other spin that lay lowest in PBEsol but that neither of the two could hold, and the hybrid hasn't tested any other charge. The valence-band top is the perfect cell's highest level, moved by r²SCAN's step from its k-point to the true top, and the gap of 2.1 eV is HSE06's by our DFT code.", "A carrier that is widely spread in r²SCAN isn't shown to be localised in the hybrid. In so small a cell its exchange with itself and the size correction then make its level too deep, so that isn't settled.", "As the Fermi level rises through the gap, the defect's charge goes from +1 to 0. (+1/0) isn't settled, and came out 1.77 eV above the valence-band top and 0.34 eV below the conduction-band bottom. No negative state was found to be stable in the gap (though the crossing (0/−1) lies only 0.16 eV inside the conduction band).", "Counting from the valence-band top, the study from r²SCAN's energies, in the same gap, has (+1/0) at 2.05 eV.", "At a charge of +1, it has 3 O at 2.41 Å and 3 Ag at 2.53 Å. At a charge of 0, with one unpaired electron and 33% of the atoms' spin on three Ag, it has 2 O at 2.29 to 2.36 Å and 3 Ag at 2.51 to 2.74 Å, and 2 Ag atoms have moved 0.9 to 1.0 Å away from it."]}, "run_times": {"this_property": ["Our DFT code, r²SCAN single point (4 atoms, 256 k-points): 4 s on 4 vCPUs (AMD EPYC).", "Our DFT code, HSE06 single point with band energies (4 atoms, 432 k-points, bands at 4 k-points): 52 s on 16 vCPUs (AMD EPYC).", "Our DFT code, r²SCAN single point with band energies (4 atoms, 432 k-points, bands at 4 k-points): 4 s on 4 vCPUs (AMD EPYC).", "Our DFT code, r²SCAN DFPT Γ-point phonons, permittivity and Born charges with their ground state (4 atoms, 400 k-points, further k-points of its own for the field's response): 33 s on 4 vCPUs (Intel Xeon).", "pydefect, finite-size charge corrections, 14 runs: 2 to 3 s each on 4 vCPUs (AMD EPYC), summing to 41 s.", "Its runs, timed or not, include those on the perfect crystal, and the semilocal search for the defect's structures."]}}